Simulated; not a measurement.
{"formula": "CuGaOS", "space_group": "P2_1/c", "property": "relaxed structure and formation energy", "method": {"name": "r²SCAN", "program": "dft", "known_error": "On compounds other than oxides and halides in our tests, it missed measured formation enthalpies by 0.06 eV per atom and volumes by 1.6% on average. Its competing phases and elements may have used one too. Put on one zero, their energies agreed within 0.13 meV per atom in nine of ten, but about one magnetic run in fifty ended in another state."}, "notes": ["The hull is built from a list of measured and predicted phases of these elements, in the same method. Most of those were relaxed by a learned potential and then loosely by DFT, which in a few left the potential's cell as it was.", "In our tests the cohesive energies of 22 transition metals missed by 0.4 eV per atom on average, and a compound carries its elements' errors in proportion.", "Our list of phases has no other structure of this formula, so none was compared.", "r²SCAN puts Cu's and Ag's filled d levels too high, so such a compound's gap is typically 0.6 to 1.1 eV too narrow, and can close."], "caution": "Some of these results are doubtful; see the notes after them.", "values": {"formation_energy_eV_per_atom": -1.073, "energy_above_hull_meV_per_atom": 90, "cohesive_energy_eV_per_atom": 4.2, "band_gap_eV": 0.44, "gap_is_direct": true, "least_direct_gap_eV": 0.44, "density_g_per_cm3": 4.49, "volume_Å3_per_atom": 16.75, "magnetic_order": "none", "dimensions_of_bonding": 3, "is_polar": false, "nearest_neighbours_Å": {"Ga–O": 1.85, "Ga–S": 2.2, "Cu–S": 2.28}, "neighbours": {"Cu": "4 S at 2.28 to 2.44 Å and 4 Cu (1 at 2.61, 1 at 2.71 and 2 at 2.94 Å) [CuS₄ tetrahedron, angles 101 to 124°]", "Ga": "3 O (1 at 1.85, 1 at 1.90 and 1 at 1.91 Å) and 1 S at 2.20 Å [GaO₃S, with angles of 84 to 121°]", "O": "3 Ga (1 at 1.85, 1 at 1.90 and 1 at 1.91 Å)", "S": "1 Ga at 2.20 Å and 4 Cu at 2.28 to 2.44 Å"}, "shortest_distances_of_other_pairs_Å": {"Ga–Ga": 2.83, "Cu–Ga": 3.53}, "lowest_mixture_of_other_formulas": [{"formula": "Ga2O3", "space_group": "C2/m", "share_of_atoms": 0.417, "formation_energy_eV_per_atom": -2.087, "structure_is_from": "the Materials Project"}, {"formula": "CuGaS2", "space_group": "I-42d", "share_of_atoms": 0.333, "formation_energy_eV_per_atom": -0.712, "structure_is_from": "the Materials Project"}, {"formula": "Cu3S2", "space_group": "P-42_1m", "share_of_atoms": 0.208, "formation_energy_eV_per_atom": -0.267, "structure_is_by_analogy": true}, {"formula": "Cu", "share_of_atoms": 0.042}], "energy_above_that_mixture_meV_per_atom": 90}, "structure": {"cell": {"a": 8.685, "b": 5.255, "c": 5.884, "beta": 86.36}, "sites": [["Cu", "4e", 0.0231, 0.2452, 0.4938], ["Ga", "4e", 0.3911, 0.0846, 0.6725], ["O", "4e", 0.468, 0.1907, 0.3785], ["S", "4e", 0.1461, 0.5139, 0.2384]], "relaxed_in": "r²SCAN", "before_relaxation": {"source": "a calculated one from the Open Quantum Materials Database", "space_group": "P2_1/c", "cell": {"a": 8.419, "b": 5.673, "c": 5.556, "beta": 92.11}, "sites": [["Cu", "4e", 0.0298, 0.2196, 0.4876], ["Ga", "4e", 0.3883, 0.0838, 0.6671], ["O", "4e", 0.4568, 0.1614, 0.3542], ["S", "4e", 0.149, 0.5167, 0.2812]]}}, "notes_on_the_results": {"notes": ["DFT reaches this structure both by itself and after a learned potential has taken the relaxation's first steps. No distortion of lower symmetry was looked for, except any that an order of spins or orbitals brings, so the crystal may be unstable against one.", "With a gap as narrow as this crystal's, r²SCAN can put the wrong valley lowest, as it does in Ge.", "Through its 4 S, Cu shares edges with 4 Cu, and corners with 4 Cu (Cu–S–Cu 114 to 115°) and 4 Ga. Through its 3 O and 1 S, Ga shares an edge with 1 Ga, and corners with 4 Cu and 4 Ga (Ga–O–Ga 130 to 132°).", "The formation energy is relative to fcc Cu, α-Ga, O₂ molecules and orthorhombic S₈.", "No moments survive from a start with parallel spins.", "The band gap is direct, at Γ."]}, "run_times": {"relaxation_and_ground_state": ["The learned potential PET-MAD, first guess at the structure, which DFT may not use (16 atoms): 13 s on 4 vCPUs (AMD EPYC).", "r²SCAN single point, 4 runs (16 atoms): from 22 s (36 k-points, spin-polarised) to 33 s (192 k-points) on 4 vCPUs, summing to 1.8 min.", "r²SCAN single point (16 atoms, 192 k-points): 10 s on 16 vCPUs (AMD EPYC).", "r²SCAN relaxation, 2 runs (16 atoms): 19 s (72 k-points, 6 steps) and 60 s (36 k-points, 7 steps) on 4 vCPUs (AMD EPYC).", "r²SCAN relaxation (16 atoms, 36 k-points, 2 steps): 8 s on 16 vCPUs (Intel Xeon Platinum 8259CL).", "r²SCAN single point with band energies (16 atoms, 90 k-points, bands at 159 k-points): 3 s on one H100 GPU.", "r²SCAN single point with band energies (16 atoms, 90 k-points, bands at 6 k-points): 15 s on 4 vCPUs (Intel Xeon 6975P-C).", "Together these used 19 vCPU-minutes and 3 s of an H100."]}}